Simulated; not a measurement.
{"formula": "SrCa4Pd5", "space_group": "P4/mmm", "property": "plasma frequency and Fermi velocity", "method": {"name": "r²SCAN", "program": "The DFT code and BoltzTraP2 26.3.1", "known_error": "In our tests on 28 metals, its plasma frequencies missed the measured ones by 13% in the median and were mostly too high, most of all in the magnets Fe and FeSn, at 1.7 and 2.6 times the measured."}, "notes": ["BoltzTraP2 interpolated the bands from 112 irreducible k-points. The sums over the Fermi surface are at 300 K, without spin–orbit coupling. The plasma frequency is Drude's, unscreened. All electrons are taken to have one mean free path λ, which isn't calculated. Correlations that make electrons heavier are left out."], "structure": {"cell": {"a": 3.55, "c": 17.645}, "sites": [["Sr", "1a", 0, 0, 0], ["Ca", "2g", 0, 0, 0.2062], ["Ca", "2g", 0, 0, 0.402], ["Pd", "1d", 0.5, 0.5, 0.5], ["Pd", "2h", 0.5, 0.5, 0.1144], ["Pd", "2h", 0.5, 0.5, 0.3045]], "relaxed_in": "r²SCAN", "starting_structure": "a calculated one from the Alexandria database"}, "values": {"plasma_frequency_eV": 3.63, "rms_fermi_velocity_1e5_m_per_s": 5.84, "resistivity_times_mean_free_path_1e-16_ohm_m2": 24.0, "lowest_plasma_frequency_eV": 3.35, "highest_plasma_frequency_eV": 4.14, "resistivity_times_mean_free_path_along_best_axis_1e-16_ohm_m2": 23.3, "resistivity_times_mean_free_path_along_worst_axis_1e-16_ohm_m2": 24.4}, "ground_state": {"method": "r²SCAN", "program": "dft", "energy_above_hull_meV_per_atom": 29, "magnetic_order": "none"}, "notes_on_the_results": {"notes": ["The plasma frequency is 3.35 eV in the ab plane and 4.14 along c, with a root mean square of 3.63. On their own k-mesh, these sums have 0.33 states per eV and atom at the Fermi level.", "The resistivity times λ is 24.4 × 10⁻¹⁶ Ω m² in the ab plane and 23.3 along c, with a harmonic mean of 24.0."]}, "run_times": {"this_property": ["r²SCAN single point with band energies (10 atoms, 256 k-points, bands at 45 k-points): 32 s on 4 vCPUs (Intel Xeon).", "r²SCAN single point with band energies, 2 runs (10 atoms, 256 k-points): 7 s (bands at 112 k-points) and 16 s (bands at 320 k-points) on 16 vCPUs (AMD EPYC).", "BoltzTraP2, band interpolation and Boltzmann transport, 2 runs (10 atoms): 9 s (8 bands, 45 irreducible k-points) and 10 s (9 bands, 112 irreducible k-points) on 4 vCPUs (Intel Xeon).", "Together these used 9.5 vCPU-minutes."]}}